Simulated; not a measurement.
{"formula": "Gd2Mo2O7", "space_group": "I4_1/a", "property": "effective masses", "method": {"name": "r²SCAN+U without spin–orbit coupling or phonons, as the bare bands' conductivity masses, averaged over each edge's carriers at 300 K", "program": "The DFT code and BoltzTraP2 26.3.1", "known_error": "We have no test on magnets, whose masses depend strongly on the functional and the U."}, "notes": ["A carrier's mass is the harmonic mean over directions.", "The distance to the next band is the least at one k-point, among the states within 0.1 eV of the edge.", "A density-of-states mass is that of one band with both spins which would hold as many carriers.", "Spin–orbit coupling on its heavy atoms can change the masses markedly.", "The moments are held in their order, which a real crystal may have lost at 300 K. Another order, even of nearly the same energy, can halve or double a heavy mass.", "These masses can depend strongly on the U, and with the same U two codes differed by a quarter in one of our tests. Real carriers in such a crystal may hop as small polarons, which are left out.", "Coordinates of k are in the reciprocal axes of the conventional cell.", "The remaining notes are on the crystal's structure and ground state.", "The gap in r²SCAN+U may be too narrow, but a U on Mo or W can also open a gap in a crystal that is really a metal.", "r²SCAN+U can choose the wrong magnetic order, or give one to a crystal that really has none.", "With a U, an order of the d orbitals can distort a crystal far more than it really does."], "caution": "The crystal's structure or ground state is in some doubt; see the notes after the results.", "structure": {"origin_choice": 2, "cell": {"a": 7.346, "c": 10.361}, "sites": [["Gd", "8c", 0, 0, 0], ["Mo", "8d", 0, 0, 0.5], ["O", "4a", 0, 0.25, 0.125], ["O", "8e", 0, 0.25, 0.4153], ["O", "16f", 0.2086, 0.0366, 0.6328]], "relaxed_in": "r²SCAN+U (U = 2.7 eV on Mo)", "starting_structure": "a calculated one from the Materials Project"}, "values": {"electron_mass_mₑ": 1.7, "electron_masses_by_direction_mₑ": {"in the ab plane": 1.5, "along c": 2.4}, "electron_density_of_states_mass_mₑ": 1.1, "effective_density_of_conduction_states_at_300_K_per_cm3": 2.8e+19, "conduction_bottom_at": "Γ", "distance_to_the_next_conduction_band_of_its_spin_eV": 0.4, "distance_to_the_conduction_bottom_of_the_other_spin_eV": 1.3, "hole_mass_mₑ": 1.8, "hole_masses_by_direction_mₑ": {"in the ab plane": 1.4, "along c": 4.5}, "hole_density_of_states_mass_mₑ": 3.6, "effective_density_of_valence_states_at_300_K_per_cm3": 1.7e+20, "valence_top_at": "near k = (0.66, 0.27, 0)", "distance_to_the_next_valence_band_of_its_spin_eV": 0.06, "distance_to_the_valence_top_of_the_other_spin_eV": 2.11}, "ground_state": {"method": "r²SCAN+U", "program": "dft", "energy_above_hull_meV_per_atom": 0, "magnetic_order": "ferromagnetic"}, "notes_on_the_results": {"notes": ["The remaining notes are on the crystal's structure and ground state.", "The crystal's relaxation began in space group Fd-3m with 22 atoms in the primitive cell, and didn't keep that symmetry.", "One compound that might be among its lowest competing phases, Gd₄Mo₄O₁₁ (from the Materials Project, space group Pbam, with 76 atoms in its primitive cell), went uncalculated, so the energy above the hull may be too low."]}, "run_times": {"this_property": ["r²SCAN+U single point with band energies, 7 runs (22 atoms, 5×5×5 k-mesh, spin-polarised): from 26 s (bands at 57 k-points) to 2.5 min (bands at 224 k-points) on 16 vCPUs (AMD EPYC), summing to 8.5 min.", "BoltzTraP2, band interpolation and Boltzmann transport (22 atoms, 5 bands, 537 irreducible k-points): 15 s on 4 vCPUs (Intel Xeon).", "Together these used 2.3 vCPU-hours."]}}